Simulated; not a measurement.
{"series": "Knocking Mo, kicked with any ligands of its own, off a monolayer of MoS₂, along the normal, after a modification (2 in the cell, or 1.4 per nm²)", "what_changes": "the modifier, and with it the site", "about": "These values are gathered from the members' own records, and the series may have further members that aren't given here. A pair of members is compared in the methods that have both. The methods disagree on it if two put it in opposite orders, each by more than any stated margin, and it's otherwise too close to tell if one is within that margin. Signs are counted likewise. A percentage is null where the mean size is within the margin. Agreement between methods doesn't show that they're right.", "quantities": [{"quantity": "the least kick that takes it off, in eV", "methods_and_checks": ["Molecular dynamics in r²SCAN in VASP, on few k-points, with each threshold found to within 3%. Where surfaces are compared, each has one site, chosen for its few bonds to the host, and beside a foreign atom if any is. It needn't be the easiest site. A group's atoms all get the same velocity, and the threshold for a recoil of just one of them could be quite different. A sample was searched again in other functionals. Three thresholds in r²SCAN were checked against electron-beam damage. A threshold's largest part is the energy to free an atom, which was checked by 24 elements' cohesive energies, without zero-point or spin–orbit terms. In r²SCAN those are a mean of 0.36 eV (6%) off, and the differences between elements 0.51 eV (25%), of which 94% have the right sign. The three thresholds meet the marks that were set beforehand, and those differences miss theirs, of 20%. Neither check has a surface of this sort, so it's unchecked."], "members": [{"member": "S replaced by Cl: Mo from atom 18, with 6 bonds to Cl and S", "note": "MoCl leaves. It probably has to squeeze past another atom.", "r²SCAN": 15.3}, {"member": "S replaced by F: Mo from atom 27, with 6 bonds to F and S", "note": "It probably has to squeeze past another atom.", "r²SCAN": 17.1}]}, {"quantity": "the frozen removal energy, in eV", "methods_and_checks": ["In VASP, on few k-points. The energy to take the kicked atoms far away with every atom frozen, theirs and the slab's, as single points on the r²SCAN structure. The slab and the free atoms are each neutral, and each the lowest that a few starting spins led to. The other methods start from r²SCAN's electronic states, and only rVV10 has long-range dispersion. Nothing relaxes, so it's more than a desorption energy. It can't be measured."], "members": [{"member": "S replaced by Cl: Mo from atom 18, with 6 bonds to Cl and S", "r²SCAN": 11.0, "r²SCAN+rVV10": 11.33, "PBEsol": 12.73, "RPBE": 10.61, "HSE06": 11.05}, {"member": "S replaced by F: Mo from atom 27, with 6 bonds to F and S", "r²SCAN": 11.69, "r²SCAN+rVV10": 12.03, "PBEsol": 13.34, "RPBE": 11.17, "HSE06": 11.68}], "agreement": {"margin": 0.1, "all methods": {"on_each_member's_sign": {"agree": 2, "disagree": 0}, "on_each_pair's_order": {"agree": 1, "disagree": 0}}, "r²SCAN+rVV10 against r²SCAN": {"on_each_member's_sign": {"agree": 2, "disagree": 0}, "on_each_pair's_order": {"agree": 1, "disagree": 0}, "mean_difference": 0.335, "mean_absolute_difference_as_percent_of_the_mean_size": 3.0, "mean_absolute_difference_in_changes_between_members_as_percent_of_their_mean_size": 1.4}, "PBEsol against r²SCAN": {"on_each_member's_sign": {"agree": 2, "disagree": 0}, "on_each_pair's_order": {"agree": 1, "disagree": 0}, "mean_difference": 1.69, "mean_absolute_difference_as_percent_of_the_mean_size": 14.9, "mean_absolute_difference_in_changes_between_members_as_percent_of_their_mean_size": 11.6}, "RPBE against r²SCAN": {"on_each_member's_sign": {"agree": 2, "disagree": 0}, "on_each_pair's_order": {"agree": 1, "disagree": 0}, "mean_difference": -0.455, "mean_absolute_difference_as_percent_of_the_mean_size": 4.0, "mean_absolute_difference_in_changes_between_members_as_percent_of_their_mean_size": 18.8}, "HSE06 against r²SCAN": {"on_each_member's_sign": {"agree": 2, "disagree": 0}, "on_each_pair's_order": {"agree": 1, "disagree": 0}, "mean_difference": 0.02, "mean_absolute_difference_as_percent_of_the_mean_size": 0.3, "mean_absolute_difference_in_changes_between_members_as_percent_of_their_mean_size": 8.7}}}]}